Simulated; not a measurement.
{"formula": "KSb2", "space_group": "C2/m", "property": "dielectric response", "method": {"name": "r²SCAN perturbation theory for the field, and r²SCAN+rVV10 finite displacements for the vibrations, at 0 K", "program": "dft", "known_error": "In our tests against measurements, in r²SCAN, electronic permittivities of main-group and closed-shell compounds were typically 4% too high (65 crystals), and static ones under 20 were 4% off (85, mostly measured at room temperature)."}, "notes": ["In our tests on crystals that have gaps under 1.5 eV and no Pb or Bi, the electronic permittivity was up to 40% off.", "The indices and the reflectance, at normal incidence, hold well below the gap and above the vibrations, and the polarisability is by Clausius and Mossotti's relation. A single permittivity is a mean over directions, and the single index and the reflectance follow from the mean electronic permittivity. The principal indices are listed lowest first, and the birefringence is their spread.", "Tensors have x along a and y in the plane of a and b, and a Born tensor is that of the atom at its site's listed position, with a row for each direction of the field. An element's sites are numbered in the structure's order.", "The listed frequencies are harmonic, at Γ and transverse, with each degenerate set given once. Stability away from Γ wasn't calculated.", "The values leave out spin–orbit coupling."], "caution": "Some of these results are doubtful; see the notes after them.", "values": {"static_permittivity": 18.3, "electronic_permittivity": 13.2, "ionic_permittivity": 5.08, "refractive_index": 3.64, "principal_refractive_indices": [2.614, 3.648, 4.424], "birefringence": 1.81, "reflectance_below_the_gap": 0.324, "electronic_polarisability_Å3_per_formula_unit": 20.2, "static_permittivity_tensor": [[19.9, 0, -3.5], [0, 23.3, 0], [-3.5, 0, 11.7]], "electronic_permittivity_tensor": [[13.3, 0, -0.23], [0, 19.6, 0], [-0.23, 0, 6.84]], "born_charges_e": [{"site": "K", "mean": 1.35, "tensor": [[1.28, 0, 0.04], [0, 1.12, 0], [0.01, 0, 1.64]]}, {"site": "Sb1", "mean": -0.27, "tensor": [[-0.87, 0, -1.08], [0, 0.76, 0], [-0.45, 0, -0.7]]}, {"site": "Sb2", "mean": -1.08, "tensor": [[-0.42, 0, 1.04], [0, -1.88, 0], [0.45, 0, -0.94]]}], "infrared_active_frequencies_cm-1": [38, 75, 86, 133, 144, 170], "permittivity_that_each_adds": [2.06, 1.02, 1.11, 0.64, 0.22, 0.04], "other_optical_frequencies_cm-1": [48, 49, 78, 79, 118, 124, 136, 160, 167], "highest_polar_longitudinal_frequency_cm-1": 172}, "structure": {"cell": {"a": 14.058, "b": 4.257, "c": 7.056, "beta": 95}, "sites": [["K", "4i", 0.1325, 0, 0.1277], ["Sb", "4i", 0.1864, 0, 0.6307], ["Sb", "4i", 0.4471, 0, 0.3163]], "relaxed_in": "r²SCAN+rVV10", "starting_structure": "a calculated one from the Materials Project"}, "ground_state": {"method": "r²SCAN+rVV10", "program": "dft", "energy_above_hull_meV_per_atom": 0, "magnetic_order": "none"}, "notes_on_the_results": {"notes": ["The least direct gap is only 0.81 eV in r²SCAN+rVV10, whose gaps are usually too narrow, so the electronic permittivity and the figures that grow with it may be too large. In our tests r²SCAN's ε∞ was 7% above measurement in GaAs, but 29% in Cu₂O, whose band edge has d states.", "Of the 5.08 that the ions add to the mean permittivity, 2.06 comes from the vibration at 38 cm⁻¹ (kinetic energy 90% Sb), 1.11 from that at 86 cm⁻¹ (86% K and 14% Sb) and 1.02 from that at 75 cm⁻¹ (86% K and 14% Sb). The polar vibrations' mean frequency, weighted by what each adds and taken over inverse squares, is 53 cm⁻¹.", "The lowest optical vibration's kinetic energy is 90% Sb, and the highest one's 99% Sb.", "The structure's symmetry forbids piezoelectricity.", "The remaining notes are on the crystal's structure and ground state.", "Only estimates put some other structures of this formula higher, so one may still be lower. They rest partly on a stored DFT result in the DFT code's r²SCAN, shifted by a fit to the scale of the DFT code's r²SCAN+rVV10, and partly on a structure that a learned potential relaxed, and DFT didn't.", "In r²SCAN+rVV10, a gap as narrow as this crystal's is often half the real one, or less."]}, "run_times": {"this_property": ["r²SCAN+rVV10 finite-difference Γ-point phonons with their ground state (6 atoms, 120 k-points): 56 s on 16 vCPUs (Intel Xeon).", "r²SCAN DFPT permittivity and Born charges with their ground state (6 atoms, 120 k-points, 847-point k-mesh for the density and further k-points of its own for the field's response): 1.8 min on 16 vCPUs (AMD EPYC).", "Together these used 43 vCPU-minutes."]}}